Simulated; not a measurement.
{"formula": "Ba3CaTiWO9", "space_group": "P6_3mc", "property": "relaxed structure and formation energy", "method": {"name": "r²SCAN", "program": "dft", "known_error": "On oxides and halides in our tests, it missed measured formation enthalpies by 0.07 eV per atom and volumes by 1% on average. Its competing phases and elements may have used one too. Put on one zero, their energies agreed within 0.13 meV per atom in nine of ten, but about one magnetic run in fifty ended in another state."}, "notes": ["A learned potential took the relaxation's first steps, and DFT finished it. No distortion of lower symmetry was looked for, except any that an order of spins or orbitals brings, so the crystal may be unstable against one.", "The values with spin–orbit coupling rest on a further run, with no atom moved. All the others leave it out.", "The hull is built from a list of measured and predicted phases of these elements, in the same method. Most of those were relaxed by a learned potential and then loosely by DFT, which in a few left the potential's cell as it was.", "In our tests the cohesive energies of 22 transition metals missed by 0.4 eV per atom on average, and a compound carries its elements' errors in proportion.", "A label such as Ba1 counts that element's sites, in the structure's order.", "Our list of phases has no other structure of this formula, so none was compared.", "The relaxed crystal is itself among the listed phases, one from the Materials Project.", "In a wide-gap oxide of Ti, V, Nb, Ta, Mo or W, the gap in r²SCAN is typically 0 to 15% below the measured edge of absorption, by our tests."], "values": {"formation_energy_eV_per_atom": -3.164, "energy_above_hull_meV_per_atom": 20, "cohesive_energy_eV_per_atom": 6.26, "band_gap_eV": 3.4, "gap_is_direct": true, "least_direct_gap_eV": 3.4, "density_g_per_cm3": 6.12, "volume_Å3_per_atom": 14.96, "magnetic_order": "none", "formation_energy_with_spin_orbit_eV_per_atom": -3.161, "band_gap_with_spin_orbit_eV": 3.32, "least_direct_gap_with_spin_orbit_eV": 3.32, "dimensions_of_bonding": 3, "is_polar": true, "nearest_neighbours_Å": {"Ti–O": 1.82, "W–O": 1.87, "Ca–O": 2.24, "Ba–O": 2.87}, "neighbours": {"Ba1": "12 O (3 at 2.88, 6 at 2.97 and 3 at 3.01 Å) [BaO₁₂ anticuboctahedron]", "Ba2": "12 O (3 at 2.87, 6 at 2.97 and 3 at 3.37 Å) [BaO₁₂ cuboctahedron]", "Ba3": "12 O (3 at 2.87, 6 at 2.97 and 3 at 3.26 Å) [BaO₁₂ cuboctahedron]", "Ca": "6 O (3 at 2.24 and 3 at 2.30 Å) [CaO₆ octahedron]", "Ti": "6 O (3 at 1.82 and 3 at 2.20 Å) [TiO₆ octahedron, uneven bonds, angles 74 to 102°]", "W": "6 O (3 at 1.87 and 3 at 1.99 Å) [WO₆ octahedron, angles 83 to 95°]", "O1": "1 Ti at 1.82 Å, 1 Ca at 2.24 Å and 4 Ba (1 at 2.88, 2 at 2.97 and 1 at 3.26 Å)", "O2": "1 W at 1.87 Å, 1 Ca at 2.30 Å and 4 Ba (2 at 2.97, 1 at 3.01 and 1 at 3.37 Å)", "O3": "1 W at 1.99 Å, 1 Ti at 2.20 Å (W–O–Ti 86°) and 4 Ba (2 at 2.87 and 2 at 2.97 Å)"}, "shortest_distances_of_other_pairs_Å": {"Ti–W": 2.86, "Ba–Ti": 3.47, "Ba–W": 3.53, "Ba–Ca": 3.59, "Ba–Ba": 3.97}, "lowest_mixture_of_other_formulas": [{"formula": "Ba2CaWO6", "space_group": "C2/m", "share_of_atoms": 0.667, "formation_energy_eV_per_atom": -3.073, "structure_is_from": "the Materials Project"}, {"formula": "BaTiO3", "space_group": "R3m", "share_of_atoms": 0.333, "formation_energy_eV_per_atom": -3.408, "structure_is_from": "the Materials Project"}], "energy_above_that_mixture_meV_per_atom": 20}, "structure": {"cell": {"a": 5.927, "c": 14.751}, "sites": [["Ba", "2a", 0, 0, 0], ["Ba", "2b", "1/3", "2/3", 0.1365], ["Ba", "2b", "1/3", "2/3", 0.8444], ["Ca", "2a", 0, 0, 0.2436], ["Ti", "2b", "1/3", "2/3", 0.5977], ["W", "2b", "1/3", "2/3", 0.4038], ["O", "6c", 0.1749, 0.8251, 0.6527], ["O", "6c", 0.1781, 0.8219, 0.3379], ["O", "6c", 0.4817, 0.5183, 0.4902]], "relaxed_in": "r²SCAN", "before_relaxation": {"source": "a calculated one from the Materials Project", "space_group": "P6_3mc", "cell": {"a": 5.999, "c": 14.999}, "sites": [["Ba", "2a", 0, 0, 0], ["Ba", "2b", "1/3", "2/3", 0.1414], ["Ba", "2b", "1/3", "2/3", 0.8477], ["Ca", "2a", 0, 0, 0.2445], ["Ti", "2b", "1/3", "2/3", 0.6], ["W", "2b", "1/3", "2/3", 0.4072], ["O", "6c", 0.1748, 0.8252, 0.6534], ["O", "6c", 0.1773, 0.8227, 0.3388], ["O", "6c", 0.4825, 0.5175, 0.4918]]}}, "notes_on_the_results": {"notes": ["Through its 12 O, Ba1 shares faces with 6 Ba, 2 Ca, 3 Ti and 3 W, and corners with 12 Ba. Through its 12 O, Ba2 shares faces with 7 Ba, 3 Ca, 3 Ti and 1 W, and corners with 9 Ba and 3 W. Through its 12 O, Ba3 shares faces with 7 Ba, 3 Ca, 1 Ti and 3 W, and corners with 9 Ba and 3 Ti. Through its 6 O, Ca shares faces with 8 Ba, and corners with 3 Ti and 3 W. Through its 6 O, Ti shares faces with 7 Ba and 1 W, and corners with 3 Ba and 3 Ca. Through its 6 O, W shares faces with 7 Ba and 1 Ti, and corners with 3 Ba and 3 Ca.", "The formation energy is relative to bcc Ba, fcc Ca, ω-Ti (lower in r²SCAN than its usual form), bcc W and O₂ molecules.", "No moments survive from a start with parallel spins.", "The band gap is direct, at Γ."]}, "run_times": {"relaxation_and_ground_state": ["The learned potential PET-MAD, first guess at the structure, which DFT may not use (30 atoms): 19 s on 4 vCPUs (AMD EPYC).", "r²SCAN single point, 3 runs (30 atoms): from 24 s (32 k-points) to 43 s (32 k-points, spin-polarised) on 4 vCPUs, summing to 92 s.", "r²SCAN relaxation (30 atoms, 32 k-points, 7 steps): 22 s on 4 vCPUs (AMD EPYC 9R45).", "r²SCAN single point with band energies (30 atoms, 32 k-points, bands at 40 k-points): 22 s on 16 vCPUs (AMD EPYC).", "r²SCAN single point with band energies (30 atoms, 32 k-points, bands at 3 k-points): 23 s on 4 vCPUs (AMD EPYC).", "r²SCAN+SOC single point with band energies (30 atoms, 32 k-points, bands at 8 k-points): 45 s on 16 vCPUs (AMD EPYC).", "Together these used 28 vCPU-minutes."]}}